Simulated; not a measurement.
{"step": "acac* + O* → CH3C(O)CHC(CH2)O* + OH*", "abbreviations": {"acac": "acetylacetonate, C5H7O2"}, "face": "Ru(10-11)", "about": "Part of a network of reactions for the thermal atomic layer deposition of Ru on itself. The slab was cut from the crystal at rev-vdW-DF2's lattice (a = 2.711, c = 4.276 Å), and is 6.5 Å thick, with its lowest 50% of atoms held. In rev-vdW-DF2 its surface energy is 10% above that of the lowest face that was tried, (0001). In rev-vdW-DF2's tests of this slab with Cl, CO and an adatom, a finer k-mesh than the energies' moved an energy of adsorption by up to 0.02 eV (1.0%), a wider cell (where the site was the same) by 0.008 eV (0.4%), and more held layers by 0.09 eV (4.8%), where the percentages are of those energies' mean size.", "method": "Plane-wave PAW DFT in our DFT code. rev-vdW-DF2 made the structures and vibrations, from starts that learned potentials proposed, and r²SCAN+rVV10, optB88-vdW and RPBE are single points on those structures. optB88-vdW is close kin to rev-vdW-DF2, so their agreement shows little, and RPBE has no dispersion, so it binds large fragments too weakly. A star marks what is adsorbed. Each fragment is alone in its cell on a clean face, where a film that grows is crowded and rough. Energies are electronic, with no zero-point energy unless they say so. The slab is Ru56, with its lowest 28 atoms held, in a cell of 0.93 nm² by 25 Å, with a dipole correction. Its k-mesh is 2×2 shifted for structures and 3×3 for energies, which are extrapolated from a Gaussian smearing of 0.2 eV. Each energy had a search for lower electronic states. rev-vdW-DF2's also tested for a magnet, and the other methods have spin only where it found one. Wavenumbers are with the slab held still, so by the reduced mass the stretch of a bond to one of its atoms is too low, by up to about half where that atom is much the lighter. Reactants and products are each at their lowest found, and apart, from runs that aren't among those timed here. Atoms count as bonded within 1.22 times the sum of their covalent radii plus 0.1 Å, and hollows of different stacking aren't told apart.", "search": "The learned potential PET-MAD began 18 scans and 40 guesses with the bonds half made, and refined the lowest, which it also tried at 24 other places. Another learned potential climbed from 32 copies of the lowest tops. DFT tried 4 of the lowest paths, and a lower one may exist. Moves between sites and conformers are taken to be faster than the step. One calculator jumped between all these structures, which is the likely cause of any warning on its trajectory's energy.", "known_errors": ["Against 15 barriers of small molecules on Ru, Rh, Ir and NiAl, derived from measurements (three are those of functionals that match molecular beams, one of them RPBE), the mean absolute error was 0.41 eV (46% of the mean size) in rev-vdW-DF2, 0.50 (55%) in r²SCAN+rVV10, 0.35 (39%) in optB88-vdW and 0.16 (18%) in RPBE. On average rev-vdW-DF2 put the 7 from the gas 0.56 eV (77%) too low, the 5 splittings on the surface 0.29 eV (31%) too low and the 3 recombinations 0.28 eV (22%) too high. In rev-vdW-DF2, 29 differences between them of over 0.2 eV (0.87 on average) were 58% off, and 86% had the right sign. So rev-vdW-DF2 missed our pass mark (0.2 eV and 25%, with differences under 50% off and 85% right in sign). RPBE met it. Trends between faces are barely tested. No measured case had a halogen, a precursor or a large ligand, or was on Mo or a silicide.", "A random 162 steps were searched again on PET-MAD alone, about three times as hard and from another seed. In rev-vdW-DF2 its top was over 0.1 eV lower (about 14% of a typical barrier) in 24, and that much higher in 11. Only 10 of the lower ones were converged saddles that lead to the products, and those were at most 0.5 eV lower.", "As a test of the program alone, VASP made r²SCAN+rVV10 single points on the same structures for 1099 steps of smaller fragments without spin. Its barriers differed from our DFT code's by a mean 0.004 eV (0.6% of their mean size), and by at most 0.03."], "outcome": "The top is a saddle that was converged on DFT's forces, with a negative curvature along its mode. DFT relaxations from its two sides gave the structures before and after it. Those could stop at 0.05 eV/Å, so either may be a shelf and no true minimum.", "top_above_the_reactants_eV": {"rev-vdW-DF2": 1.13, "r²SCAN+rVV10": 1.2, "optB88-vdW": 1.15, "RPBE": 1.19, "range": "0.07 eV, 6% of their mean size (0.07 eV without RPBE)"}, "reaction_energy_eV": {"rev-vdW-DF2": 0.03, "r²SCAN+rVV10": -0.03, "optB88-vdW": 0.0, "RPBE": 0.08, "range": "0.11 eV, of values near zero (0.06 eV without RPBE)", "signs": "too near zero to tell"}, "rates": {"about": "By transition-state theory, at kT/h over the highest in free energy of the top and the two sides, with no tunnelling, diffusion or count of equivalent paths. Where two fragments meet, a constant is per site, and is to be multiplied by both coverages. The adsorbate's atoms vibrate harmonically on a rigid slab, with imaginary modes and those under 50 cm⁻¹ raised to that, which understates the entropy of what is loosely bound.", "°C": [200, 300, 400], "forward": {"rev-vdW-DF2_zero_point_change_to_the_top_eV": -0.12, "rev-vdW-DF2_prefactor_over_the_top_at_300_°C_per_s": "8.1e+12", "log10_rate_constant_per_s": {"rev-vdW-DF2": [2.1, 4.0, 5.4], "r²SCAN+rVV10": [1.3, 3.4, 4.9], "optB88-vdW": [1.9, 3.8, 5.2], "RPBE": [1.4, 3.5, 4.9], "range": [0.8, 0.6, 0.5], "range_without_RPBE": [0.8, 0.6, 0.5]}}, "backward": {"rev-vdW-DF2_zero_point_change_to_the_top_eV": -0.13, "rev-vdW-DF2_prefactor_over_the_top_at_300_°C_per_s": "5.5e+12", "log10_rate_constant_per_s": {"rev-vdW-DF2": [2.4, 4.2, 5.5], "r²SCAN+rVV10": [1.0, 3.1, 4.5], "optB88-vdW": [1.9, 3.8, 5.1], "RPBE": [2.3, 4.1, 5.4], "range": [1.4, 1.1, 1.0], "range_without_RPBE": [1.4, 1.1, 1.0]}}}, "in_rev-vdW-DF2": {"apart": {"acac*": "C to 1 Ru (×3); H to 1 Ru; C to 2 Ru; O to 2 Ru (×2)", "O*": "O to 3 Ru", "CH3C(O)CHC(CH2)O*": "C to 1 Ru (×4); O to 2 Ru (×2)", "OH*": "O to 3 Ru"}, "along_the_path": {"before": {"eV_against_the_top_on_the_structures_mesh": -0.91, "parting_C1–H4_Å": 1.17, "forming_H4–O15_Å": 2.88, "bonded": "C to 1 Ru (×3); H to 1 Ru; C to 2 Ru; O to 2 Ru (×2); O to 3 Ru"}, "top": {"eV_against_the_top_on_the_structures_mesh": 0.0, "parting_C1–H4_Å": 1.41, "forming_H4–O15_Å": 1.35, "bonded": "C to 1 Ru (×4); H to 1 Ru; O to 2 Ru (×3)"}, "after": {"eV_against_the_top_on_the_structures_mesh": -0.74, "parting_C1–H4_Å": 2.41, "forming_H4–O15_Å": 0.98, "bonded": "C to 1 Ru (×4); O to 2 Ru (×3)"}}, "at_the_top": {"bonds_to_the_slab_Å": {"C1–Ru(s)": [2.32], "H4–Ru(s)": [1.95], "C5–Ru(s)": [2.4], "O6–Ru(s)": [2.15, 2.17], "C7–Ru(s)": [2.12], "C9–Ru(s)": [2.14], "O14–Ru(s)": [2.1, 2.18], "O15–Ru(s)": [2.01, 2.02]}, "own_bonds_Å": {"C1–C5": 1.47, "C5–O6": 1.37, "C5–C7": 1.46, "C7–C9": 1.49, "C9–C10": 1.51, "C9–O14": 1.38}, "bader_charge_e": -1.75, "bader_charges_e": {"C1": -0.21, "C5": 0.47, "O6": -1.03, "C7": -0.12, "C9": 0.44, "C10": 0.03, "O14": -0.98, "O15": -0.89}, "work_function_eV": {"clean": 5.2, "with_it": 4.49}, "d_band_centre_of_the_bonded_atoms_when_clean_eV": -1.38, "largest_move_of_a_slab_atom_Å": 0.11, "wavenumbers_cm-1": "1453i 113 125 150 194 214 217 252 295 304 324 342 408 412 463 497 522 553 585 607 616 770 846 850 914 939 970 1003 1124 1128 1173 1193 1243 1339 1345 1384 1417 1420 1424 2911 2951 2967 2995 3034 3058", "structure_Å": "C1 0.00 0.00 2.33; H2 0.25 0.77 3.08; H3 -0.70 -0.75 2.71; H4 -0.80 1.01 1.75; C5 1.22 -0.59 1.76; O6 1.23 -1.94 1.51; C7 2.49 0.12 1.79; H8 2.43 1.11 2.27; C9 3.80 -0.55 1.97; C10 4.02 -1.50 3.12; H11 5.03 -1.95 3.07; H12 3.27 -2.30 3.10; H13 3.93 -0.96 4.08; O14 4.87 0.27 1.67; O15 -1.45 2.15 1.43; Ru(s) -0.24 0.25 0.04; Ru(s) 2.38 -2.43 -0.26; Ru(s) -0.28 -2.47 0.07; Ru(s) 2.40 0.32 -0.32; Ru(s) 4.66 -1.10 0.09; Ru(s) 4.64 1.70 0.05; Ru(s) -2.45 1.67 -0.25; Ru(s) -0.25 3.01 0.05"}}, "run_times": ["a search for a fragment's poses with the learned potential PET-MAD (70 atoms): 446 s on 16 vCPUs (AMD EPYC).", "a search for a step's saddles with the learned potential PET-MAD (71 atoms): 345 s on 16 vCPUs (AMD EPYC).", "rev-vdW-DF2 search for a saddle and its ends in our DFT code, with the learned potential PET-MAD choosing the steps, 2 runs (71 atoms): 643 to 1,113 s each on 16 vCPUs (Intel Xeon).", "rev-vdW-DF2 relaxation of a slab in our DFT code (56 atoms): 27 s on 16 vCPUs (AMD EPYC).", "rev-vdW-DF2 single point on a slab in our DFT code, with a search for lower electronic states, 3 runs (56 to 71 atoms): 19 to 403 s each on 16 vCPUs (AMD EPYC, Intel Xeon).", "r²SCAN+rVV10 single point on a slab in our DFT code, with a search for lower electronic states, 2 runs (56 to 71 atoms): 107 to 252 s each on 16 vCPUs (AMD EPYC, Intel Xeon).", "optB88-vdW single point on a slab in our DFT code, with a search for lower electronic states, 2 runs (56 to 71 atoms): 68 to 94 s each on 16 vCPUs (Intel Xeon).", "RPBE single point on a slab in our DFT code, with a search for lower electronic states, 2 runs (56 to 71 atoms): 29 to 33 s each on 16 vCPUs (AMD EPYC).", "searches for saddles and their ends with a learned potential, and not DFT (71 atoms): 19 s on one shared H100.", "rev-vdW-DF2 force constants of an adsorbate by finite differences in our DFT code, 3 runs (71 atoms): 690 to 1,073 s each on 16 vCPUs (AMD EPYC, Intel Xeon)."]}